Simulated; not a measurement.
{"formula": "LiTiTe2", "space_group": "P-3m1", "property": "phonon-limited electrical resistivity", "method": {"name": "An attempt at harmonic phonons and their coupling to each spin's electrons by linear response in PBEsol, without spin–orbit coupling", "program": "dft", "known_error": "It leaves out magnons and disorder of the spins, and in our tests it gave 0.24 to 0.79 times the measured resistivities of seven magnets that are ordered at 300 K, and Fe's current a polarisation of 21%, against 77% measured in a film (arXiv:2412.20531)."}, "notes": ["It's in PBEsol since we don't run r²SCAN's linear response on magnets.", "The remaining notes are on the crystal's structure and ground state.", "r²SCAN can give a metal moments that are too large, or that the real one lacks, and can choose the wrong order."], "caution": "Some of these results are doubtful; see the notes after them.", "values": {"resistivity_300K_microohm_cm": null}, "structure": {"cell": {"a": 4.002, "c": 6.896}, "sites": [["Li", "1a", 0, 0, 0], ["Ti", "1b", 0, 0, 0.5], ["Te", "2d", "1/3", "2/3", 0.2624]], "relaxed_in": "r²SCAN", "starting_structure": "a calculated one from the Materials Project"}, "ground_state": {"method": "r²SCAN", "program": "dft", "energy_above_hull_meV_per_atom": 1, "magnetic_order": "ferromagnetic", "kind_of_order_is_decided_in_this_method": false}, "notes_on_the_results": {"notes": ["No value is given. PBEsol loses or turns 55% of its moments, so the response would be of another state than the ground state's. Either state may be the real one.", "Its moments change by 23% with the smearing and k-points of the linear response, so they are too fragile for it.", "The run wasn't on the structure given, but on the one to which it relaxes again in PBEsol.", "The remaining notes are on the crystal's structure and ground state.", "Learned potentials relaxed some other structures of this formula and put them higher, and DFT didn't calculate them, so one may still be lower.", "The magnetic order is undecided, since the lowest states are too close to rank with confidence.", "The Ti ions lie on a symmetry axis and, by a rough count from the net moment, may have their d level partly filled, and no run started from a Jahn–Teller distortion that alternates from ion to ion. So r²SCAN could have missed a gap that needs such a distortion, or an order of the orbitals or charges."]}, "run_times": {"this_property": ["PBEsol single point (4 atoms, 144 k-points, spin-polarised): 4 s on 4 vCPUs (Intel Xeon).", "PBEsol relaxation (4 atoms, 450 k-points, spin-polarised, 6 steps): 11 s on 4 vCPUs (Intel Xeon).", "PBEsol relaxation (4 atoms, 2,890 k-points, spin-polarised, 5 steps): 16 s on 16 vCPUs (Intel Xeon).", "PBEsol DFPT electron–phonon coupling with its ground state and Boltzmann resistivity, stopped early after an imaginary phonon (4 atoms, 486 k-points, 18-point q-mesh, spin-polarised): 22 min on 60 vCPUs (Intel Xeon).", "Together these used 22 vCPU-hours."]}}